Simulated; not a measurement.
{"formula": "Bi3IrS6", "space_group": "P2_1/m", "property": "Bader charges", "method": {"name": "r²SCAN+rVV10, with Bader's analysis of the density", "program": "our DFT code", "known_error": "In our tests on over 100 crystals, our DFT code's and VASP's mean charges of an element differed by 0.01 e in the median, and by about 0.3 e at most, in perchlorates, where our DFT code's match a calculation with all the electrons."}, "notes": ["Sites are numbered by element in the order of the structure's list, and are given only where an element's atoms differ by 0.05 e or more.", "A Bader charge is not an oxidation state: in a salt it's usually smaller, and in an alloy it also counts how the atoms share the space.", "Our own script averages the atoms' charges, and gives any maximum of the density on a bond between two like atoms of a non-metal or metalloid to those atoms.", "The values leave out spin–orbit coupling.", "The remaining notes are on the crystal's structure and ground state.", "Without spin–orbit coupling, the gap in r²SCAN+rVV10 of a compound of Pb, Bi or Po can be far wider than the real one, as it is in PbTe and Bi₂Te₃.", "With spin–orbit coupling a gap in r²SCAN+rVV10 is usually too narrow, so it needn't be nearer the real one than the gap without."], "structure": {"cell": {"a": 9.532, "b": 3.801, "c": 13.475, "beta": 102.22}, "sites": [["Bi", "2e", 0.1186, 0.25, 0.1289], ["Bi", "2e", 0.3535, 0.25, 0.8883], ["Bi", "2e", 0.6385, 0.25, 0.4267], ["Ir", "2e", 0.0184, 0.25, 0.6138], ["S", "2e", 0.1158, 0.25, 0.4683], ["S", "2e", 0.4403, 0.25, 0.0931], ["S", "2e", 0.486, 0.25, 0.6886], ["S", "2e", 0.8448, 0.25, 0.0459], ["S", "2e", 0.8367, 0.25, 0.3177], ["S", "2e", 0.8725, 0.25, 0.7346]], "relaxed_in": "r²SCAN+rVV10", "starting_structure": "a calculated one from the Alexandria database"}, "values": {"mean_charges_e": {"Bi": 1.27, "Ir": 0.59, "S": -0.73}, "charges_of_unlike_sites_e": {"Bi1": 1.29, "Bi2": 1.36, "Bi3": 1.16, "S1": -0.52, "S2": -0.84, "S3": -0.79, "S4": -0.94, "S5": -0.58, "S6": -0.72}, "mean_basin_volumes_Å3": {"Bi": 24.1, "Ir": 16.2, "S": 25.0}}, "ground_state": {"method": "r²SCAN+rVV10", "program": "our DFT code", "energy_above_hull_meV_per_atom": 79, "magnetic_order": "none"}, "run_times": {"this_property": ["Our DFT code, r²SCAN+rVV10 single point with Bader charges (20 atoms, 84 k-points): 19 s on 16 vCPUs (AMD EPYC)."]}}